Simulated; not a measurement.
{"material": "amorphous SiO₂/largely crystalline HfO₂ with an oxide layer of 75% Ti and 25% Y", "family": "dipole layers between amorphous silica and largely crystalline hafnia", "design": {"dopant": "Ti", "codopant": "Y", "share": 25}, "added_cations_1e14_per_cm2": {"Ti": 5.44, "Y": 1.81}, "method": "Learned potentials made this structure. NEP89 quenched the two films, and PET-MAD relaxed them, and then, with every mass set to 25 u, melted the middle of the stack at 5000 K, held it at 3200 K for 4.5 ps, cooled it to 1400 K in 9 ps and then to 100 K, and relaxed it. r²SCAN at 500 eV (PAW, Γ point, dipole correction) then relaxed it for up to 12 steps, towards 0.12 eV/Å. Atoms tagged 0 stayed where the potentials put them, and those tagged 2 moved as one body. The undoped stacks' and crystalline oxides' values were calculated beforehand in the DFT code, with the same PAW files. A threshold shift is the vacuum step of a blank, which is the same stack with a layer of HfO₂, less this stack's.", "check_against_measurements": "This method missed its check: for six elements, differences between mean shifts were 0.32 V off, where 0.25 was allowed and predicting no change gives 0.44. That supports a large change's direction, and not its size. The other quantities are unchecked. Measured with Ti alone, in other stacks: about +0.25 V for 1 nm of its oxide (Maeng et al., Applied Physics Letters 96, 082905, 2010). Measured with Y alone, in other stacks: −0.14 V for 0.1 nm of its oxide, and −0.22 V for 0.7 nm (Zheng et al., IEEE Transactions on Electron Devices, 2022).", "limits": "There is no silicon channel, gate metal or fixed charge, and the layer was put at the interface by hand. The potentials have no explicit long-range electrostatics. PET-MAD's energies favour large dipoles more than r²SCAN's do, so it probably exaggerates differences between layers. The slab's free faces can set its gap. The melt's height is fixed by an assumed volume for each oxide, which the added thickness mostly repeats.", "note": "This is one small glass. Its step scatters from glass to glass by 0.6 to 1.2 V, depending on the layer, so only the mean of many is a prediction. A state's shares are as the DFT code divides it among the atoms, and another division would give other shares.", "zero_of_the_shifts": "The blank only adds HfO₂ to HfO₂, which should shift nothing, yet its vacuum step lies 0.26 ± 0.05 V from that of the stack with no layer, for an unknown cause. So the zero of these shifts is unsure by about that much, and those from the blank were mostly more negative than the measured ones. This layer's mean shift is negative from the blank and positive from the stack with no layer, so the calculation doesn't show which way it moves a threshold.", "threshold_shift_of_all_cells_V": {"mean": -0.105, "standard_error": 0.063, "cells": 127, "mean_from_the_stack_with_no_layer": 0.158}, "r2SCAN": {"vacuum_step_hafnia_less_silica_eV": -1.504, "slab_gap_eV": 2.671, "highest_filled_state_shares": {"Si": 0.06, "O": 0.94, "Hf": 0.0, "Y": 0.0, "Ti": 0.0}, "lowest_empty_state_shares": {"Si": 0.01, "O": 0.21, "Hf": 0.0, "Y": 0.0, "Ti": 0.77}, "threshold_shift_V": 0.111, "largest_force_left_eV_per_angstrom": 0.08, "dopants": {"Ti": {"effective_coordination_number": 4.31, "oxygen_bond_angstrom": 1.855, "share_of_its_oxygens_on_Si": 0.44, "share_of_its_oxygens_on_Hf": 0.44}, "Y": {"effective_coordination_number": 7.0, "oxygen_bond_angstrom": 2.394, "share_of_its_oxygens_on_Si": 0.14, "share_of_its_oxygens_on_Hf": 0.79}}, "Si_O_Si_bridges": 40, "oxygens_on_one_Si": 15, "O_O_bonds": 0}, "structure_from_the_learned_potentials": {"cell_angstrom": [10.5, 10.5, 29.0], "elements": "Si O O O O O O O O O Si Si O Si O O O O O Si O O Si Si Si O O Si O O O O O Si Si Si Si O O O Si O Si O O Si O Si O O O O O O O Si Si O O Si O Si Si O O Si O O O O O Si Hf Hf O Hf Hf O O O Hf O Hf O O O O O O O O O O O Hf Hf O O O O O O O O O O O Hf O O O Hf O Hf Hf O Hf O O Hf O Hf Hf O O Hf O O Hf O O Hf Hf O Hf O O O Hf O Hf O O Hf O O O O O O O Y O Ti Y Ti O Ti O Ti Ti O O Ti O O O", "tags": "01001000000011111010000110011010001111010101011010101011001001100001111011121212221222222221112211222112122112121211121212221112211121211112122111111111111111111111111", "positions_angstrom": [[1.001, 0.464, 6.271], [0.8, 9.136, 9.908], [0.733, 9.462, 5.645], [10.414, 1.648, 5.93], [10.456, 6.11, 16.408], [9.079, 9.995, 8.609], [3.467, 5.588, 7.484], [7.79, 6.24, 5.283], [2.524, 7.428, 5.658], [0.857, 7.606, 7.596], [3.625, 1.691, 6.735], [9.263, 5.832, 5.866], [3.158, 2.822, 11.838], [3.435, 1.224, 11.69], [3.462, 0.535, 13.146], [3.834, 7.307, 14.139], [8.085, 6.736, 11.311], [1.061, 4.887, 7.833], [0.585, 9.91, 12.419], [0.24, 6.236, 8.226], [2.949, 3.075, 7.222], [9.174, 3.035, 7.963], [0.988, 7.881, 5.994], [9.155, 5.725, 10.685], [3.744, 4.158, 11.076], [4.939, 6.402, 5.335], [7.831, 2.153, 5.905], [8.3, 3.651, 16.351], [10.382, 6.339, 9.804], [4.55, 7.909, 7.415], [2.399, 0.383, 10.81], [6.599, 3.22, 7.963], [0.977, 0.293, 7.877], [2.572, 4.368, 8.096], [9.9, 0.496, 12.076], [0.038, 10.377, 9.178], [10.419, 5.628, 13.406], [7.43, 9.026, 10.448], [10.41, 6.859, 5.274], [5.749, 7.733, 12.172], [3.802, 6.824, 6.45], [7.653, 2.347, 10.193], [9.294, 2.764, 6.339], [8.312, 4.704, 9.773], [5.089, 1.95, 6.067], [6.763, 7.624, 10.916], [2.965, 4.193, 9.65], [7.906, 3.385, 8.94], [3.569, 5.552, 11.861], [3.947, 0.714, 7.968], [3.601, 2.249, 15.273], [9.305, 6.053, 7.49], [10.139, 0.861, 10.479], [6.349, 5.993, 7.445], [5.36, 3.873, 10.986], [10.022, 1.758, 14.716], [7.565, 9.588, 8.939], [6.233, 4.165, 5.508], [1.361, 5.361, 13.941], [6.339, 5.727, 5.838], [6.504, 0.295, 8.713], [4.9, 0.079, 9.146], [1.653, 9.484, 11.242], [2.498, 0.951, 5.823], [7.126, 8.416, 7.92], [6.422, 2.822, 6.376], [9.533, 4.225, 5.614], [9.987, 5.068, 11.971], [5.937, 6.906, 9.717], [4.827, 1.171, 10.674], [4.582, 9.207, 9.765], [5.906, 7.376, 8.15], [3.512, 0.18, 18.266], [0.138, 0.229, 18.498], [8.961, 9.554, 18.021], [8.838, 7.065, 23.298], [7.047, 5.592, 18.542], [1.834, 8.319, 21.714], [3.637, 9.463, 20.004], [1.837, 0.344, 21.908], [3.587, 9.731, 22.197], [5.337, 8.319, 21.715], [4.897, 3.328, 16.281], [0.09, 5.915, 23.721], [3.587, 3.108, 23.668], [8.837, 5.592, 21.912], [0.087, 8.355, 23.67], [5.335, 3.068, 21.712], [7.083, 3.107, 23.668], [7.086, 8.357, 23.673], [3.588, 0.668, 23.722], [7.67, 5.13, 16.005], [7.139, 4.226, 20.058], [5.545, 6.857, 17.949], [3.587, 4.48, 22.197], [0.087, 9.73, 22.2], [5.392, 4.342, 18.094], [8.745, 0.813, 15.14], [0.088, 3.106, 23.666], [7.086, 0.668, 23.727], [1.837, 3.07, 21.712], [3.128, 4.41, 16.913], [1.829, 1.472, 18.072], [3.588, 5.917, 23.724], [3.765, 6.974, 19.726], [8.836, 8.319, 21.715], [5.339, 0.343, 21.908], [8.751, 8.282, 19.583], [3.487, 6.927, 16.652], [5.336, 5.594, 21.909], [9.542, 3.227, 15.358], [7.086, 9.73, 22.202], [5.333, 9.532, 17.93], [1.838, 7.064, 23.295], [5.269, 2.802, 19.557], [0.102, 1.633, 20.002], [5.436, 8.258, 19.585], [8.836, 0.343, 21.913], [1.887, 6.183, 18.491], [5.338, 1.815, 23.296], [4.892, 1.74, 17.736], [8.837, 1.815, 23.297], [5.336, 7.065, 23.298], [7.085, 5.918, 23.722], [3.488, 4.165, 19.897], [3.032, 5.64, 15.206], [7.089, 9.488, 20.074], [0.088, 0.667, 23.722], [1.838, 1.816, 23.295], [10.47, 7.066, 19.763], [7.076, 6.965, 19.973], [1.892, 7.956, 19.631], [7.086, 4.48, 22.197], [0.021, 9.501, 20.118], [0.088, 4.48, 22.196], [3.622, 1.592, 19.901], [7.049, 1.767, 19.379], [9.204, 1.593, 17.876], [8.867, 2.723, 19.557], [1.84, 5.594, 21.905], [1.918, 2.747, 19.668], [3.583, 8.358, 23.667], [8.836, 3.069, 21.713], [10.462, 5.668, 18.33], [8.462, 10.367, 12.534], [1.777, 9.369, 18.204], [0.937, 1.169, 15.2], [7.394, 7.873, 15.842], [4.714, 4.74, 14.883], [10.067, 1.818, 13.067], [2.584, 8.297, 11.768], [7.247, 0.522, 17.481], [7.0, 2.674, 16.316], [6.251, 2.337, 11.285], [5.182, 8.365, 15.964], [2.772, 0.774, 14.891], [8.75, 4.106, 17.925], [7.386, 0.481, 13.932], [8.647, 6.763, 18.014], [8.69, 6.693, 15.869], [3.98, 7.279, 12.353], [6.588, 1.907, 12.994], [9.328, 6.537, 14.057], [3.765, 5.804, 18.188], [0.179, 4.148, 19.779], [6.26, 10.224, 15.049], [3.435, 10.138, 16.112]]}, "structure_after_r2SCAN": {"cell_angstrom": [10.5, 10.5, 29.0], "elements": "Si O O O O O O O O O Si Si O Si O O O O O Si O O Si Si Si O O Si O O O O O Si Si Si Si O O O Si O Si O O Si O Si O O O O O O O Si Si O O Si O Si Si O O Si O O O O O Si Hf Hf O Hf Hf O O O Hf O Hf O O O O O O O O O O O Hf Hf O O O O O O O O O O O Hf O O O Hf O Hf Hf O Hf O O Hf O Hf Hf O O Hf O O Hf O O Hf Hf O Hf O O O Hf O Hf O O Hf O O O O O O O Y O Ti Y Ti O Ti O Ti Ti O O Ti O O O", "tags": "01001000000011111010000110011010001111010101011010101011001001100001111011121212221222222221112211222112122112121211121212221112211121211112122111111111111111111111111", "positions_angstrom": [[1.001, 0.464, 6.271], [0.762, 9.175, 9.89], [0.733, 9.462, 5.645], [10.414, 1.648, 5.93], [10.878, 6.308, 16.005], [9.079, 9.995, 8.609], [3.467, 5.588, 7.484], [7.79, 6.24, 5.283], [2.524, 7.428, 5.658], [0.857, 7.606, 7.596], [3.625, 1.691, 6.735], [9.263, 5.832, 5.866], [3.263, 2.891, 11.808], [3.473, 1.293, 11.57], [3.603, 0.542, 12.979], [3.863, 7.488, 13.882], [8.114, 6.716, 11.303], [1.061, 4.887, 7.833], [0.589, 10.047, 12.346], [0.24, 6.236, 8.226], [2.949, 3.075, 7.222], [9.174, 3.035, 7.963], [0.988, 7.881, 5.994], [9.175, 5.701, 10.67], [3.787, 4.241, 11.015], [4.939, 6.402, 5.335], [7.831, 2.153, 5.905], [8.605, 3.966, 15.957], [10.394, 6.341, 9.801], [4.55, 7.909, 7.415], [2.396, 0.475, 10.722], [6.599, 3.22, 7.963], [0.977, 0.293, 7.877], [2.572, 4.368, 8.096], [9.982, 0.681, 11.93], [0.029, 10.409, 9.139], [10.653, 5.687, 13.214], [7.482, 9.032, 10.444], [10.41, 6.859, 5.274], [5.853, 7.822, 12.184], [3.802, 6.824, 6.45], [7.684, 2.339, 10.181], [9.294, 2.764, 6.339], [8.3, 4.711, 9.755], [5.089, 1.95, 6.067], [6.826, 7.634, 10.918], [2.934, 4.192, 9.643], [7.906, 3.385, 8.94], [3.636, 5.666, 11.736], [3.947, 0.714, 7.968], [3.875, 2.429, 14.942], [9.305, 6.053, 7.49], [10.213, 1.004, 10.342], [6.349, 5.993, 7.445], [5.393, 3.974, 10.818], [10.267, 1.975, 14.497], [7.565, 9.588, 8.939], [6.233, 4.165, 5.508], [1.595, 5.308, 13.666], [6.339, 5.727, 5.838], [6.504, 0.295, 8.713], [4.907, 0.1, 9.148], [1.644, 9.575, 11.182], [2.498, 0.951, 5.823], [7.126, 8.416, 7.92], [6.422, 2.822, 6.376], [9.533, 4.225, 5.614], [10.003, 4.995, 11.922], [5.938, 6.946, 9.732], [4.85, 1.238, 10.57], [4.573, 9.239, 9.8], [5.906, 7.376, 8.15], [3.914, 0.443, 17.896], [0.542, 0.515, 18.05], [9.384, 9.815, 17.566], [9.239, 7.365, 22.86], [7.428, 5.878, 18.114], [2.235, 8.619, 21.276], [4.031, 9.743, 19.599], [2.238, 0.645, 21.471], [3.988, 10.032, 21.76], [5.737, 8.62, 21.278], [5.202, 3.551, 15.886], [0.491, 6.215, 23.284], [3.987, 3.408, 23.231], [9.238, 5.893, 21.474], [0.488, 8.655, 23.233], [5.736, 3.369, 21.275], [7.484, 3.407, 23.23], [7.487, 8.658, 23.236], [3.989, 0.968, 23.284], [8.031, 5.455, 15.599], [7.525, 4.521, 19.632], [5.914, 7.114, 17.557], [3.988, 4.78, 21.76], [0.488, 10.03, 21.762], [5.787, 4.598, 17.668], [8.976, 1.066, 14.943], [0.488, 3.407, 23.229], [7.487, 0.968, 23.289], [2.238, 3.37, 21.275], [3.438, 4.567, 16.63], [2.25, 1.738, 17.647], [3.988, 6.218, 23.287], [4.147, 7.256, 19.34], [9.237, 8.62, 21.278], [5.74, 0.644, 21.47], [9.153, 8.579, 19.144], [3.813, 7.098, 16.337], [5.737, 5.894, 21.471], [9.854, 3.508, 14.995], [7.487, 10.03, 21.764], [5.699, 9.768, 17.536], [2.239, 7.365, 22.858], [5.684, 3.08, 19.143], [0.53, 1.919, 19.56], [5.831, 8.52, 19.174], [9.237, 0.643, 21.475], [2.255, 6.416, 18.159], [5.738, 2.115, 22.858], [5.291, 1.979, 17.353], [9.238, 2.116, 22.86], [5.737, 7.365, 22.86], [7.486, 6.219, 23.284], [3.9, 4.477, 19.479], [3.211, 5.793, 14.938], [7.487, 9.788, 19.612], [0.488, 0.968, 23.285], [2.239, 2.117, 22.858], [10.846, 7.357, 19.345], [7.486, 7.253, 19.543], [2.265, 8.225, 19.222], [7.486, 4.781, 21.76], [0.408, 9.802, 19.679], [0.489, 4.781, 21.759], [4.008, 1.897, 19.508], [7.446, 2.054, 18.984], [9.585, 1.874, 17.48], [9.27, 2.997, 19.142], [2.24, 5.895, 21.468], [2.322, 3.038, 19.225], [3.984, 8.659, 23.23], [9.237, 3.369, 21.276], [10.84, 5.94, 17.928], [8.492, 10.672, 12.343], [2.163, 9.622, 17.802], [1.142, 1.357, 15.04], [7.713, 8.135, 15.454], [4.911, 4.956, 14.516], [10.27, 2.007, 12.859], [2.546, 8.371, 11.676], [7.617, 0.748, 17.122], [7.32, 2.981, 15.897], [6.243, 2.448, 11.209], [5.469, 8.548, 15.61], [2.992, 0.96, 14.691], [9.09, 4.383, 17.514], [7.544, 0.834, 13.779], [9.043, 7.054, 17.579], [9.059, 7.029, 15.496], [4.044, 7.43, 12.124], [6.587, 2.212, 12.946], [9.758, 6.871, 13.722], [4.135, 6.025, 17.869], [0.546, 4.422, 19.352], [6.505, 10.496, 14.89], [3.764, 10.323, 15.814]]}, "run_times": ["melt and quench of 2 cells with the learned potential PET-MAD, 64 runs (167 atoms): 3,027 to 7,310 s each on 4 vCPUs (AMD EPYC, Intel Xeon).", "r²SCAN relaxation, 128 runs (167 atoms): 113 to 884 s each on 16 vCPUs (AMD EPYC, Intel Xeon).", "HSE06 single point, 4 runs (167 atoms): 478 to 940 s each on 16 vCPUs (AMD EPYC, Intel Xeon)."]}